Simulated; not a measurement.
{"formula": "FeNi2Cu", "space_group": "Pmmm", "property": "optical response and colour of a metal", "method": {"name": "r²SCAN", "program": "dft", "known_error": "In our tests on 21 metals, its reflectance near 633 nm missed the measured one by 4 percentage points in the median, but by 19 to 28 in copper, TiN and AuAl₂, and in an earlier test by 38 in VN."}, "notes": ["The spectrum is that of independent particles, without local fields or spin–orbit coupling. The free electrons' damping isn't calculated, but taken as 0.1 eV. The transitions between bands are smeared by 0.1 eV, and their lifetimes, which would smooth peaks and dips, are left out.", "A reflectance is a flat surface's at normal incidence, and the colour is that of its mirror reflection in daylight. They and ε are means over polarisations. The film is free-standing and has that mean ε, and the sunlight is AM1.5G. The sphere is far smaller than the wavelength, and a value for a range is a mean over photon energy. The dip is the lowest clear local minimum from 390 to 750 nm, and its place is only rough.", "r²SCAN puts the filled d bands of Cu too high, so any transitions from them begin too low, in a true metal by some tenths of an eV. These are the figures of the magnetic order that is given, and can change much with that order. The plasma energy and colour can be far off if the moments are false.", "The lowest plasmon is taken as the first energy at which ε₁ rises through zero with an ε₂ under 2, or under 5 if that zero is sharp. The strongest peak of energy loss can lie far higher. Over 8 eV ε₁ often grazes zero, so the plasmon can be many eV wide, and another zero could have counted. Its energy hasn't been tested against measurement.", "The remaining notes are on the crystal's structure and ground state.", "r²SCAN puts the magnetic metals Cr, Fe and Co too low in energy beside many of their compounds, so one that has been made can seem unstable, most of all where that element is among its competing phases.", "r²SCAN can give a metal moments that are too large, or that the real one lacks, and can choose the wrong order."], "values": {"unscreened_plasma_energy_of_free_electrons_eV": 6.64, "least_unscreened_plasma_energy_over_polarisations_eV": 5.88, "polarisation_of_plasmon_and_onset": "along a", "lowest_plasmon_eV": 11.44, "interband_onset_eV": null, "reflectance_percent": {"450 nm": 63, "550 nm": 64, "633 nm": 61, "650 nm": 62}, "permittivity_at_633_nm": {"ε1": -6.2, "ε2": 23}, "dip_in_reflectance": {"wavelength_nm": 610, "reflectance_percent": 61}, "interband_ε2": {"0.5 eV": 44, "0.75 eV": 24, "1 eV": 22, "1.25 eV": 29, "1.5 eV": 30, "2 eV": 23, "3 eV": 13, "5 eV": 5.4}, "plasmonic_quality_−ε1/ε2_at_633_nm": 0.27, "colour_CIELAB": {"L*": 83, "a*": -2, "b*": 0, "C*": 2}, "sunlight_absorbed_by_an_opaque_piece_percent": 32, "daylight_through_a_10_nm_film_percent": 18, "width_of_hyperbolic_range_eV": 0.0, "absorption_of_a_small_sphere_in_water_um2_per_um3": {"400 to 700 nm": 14, "700 to 1350 nm": 4.5}, "mean_interband_ε2_from_800_to_2500_nm": 28}, "structure": {"cell": {"a": 2.549, "b": 3.383, "c": 5.138}, "sites": [["Fe", "1a", 0, 0, 0], ["Ni", "2t", 0.5, 0.5, 0.2499], ["Cu", "1c", 0, 0, 0.5]], "relaxed_in": "r²SCAN", "starting_structure": "a calculated one from the Alexandria database"}, "ground_state": {"method": "r²SCAN", "program": "dft", "energy_above_hull_meV_per_atom": 51, "magnetic_order": "ferromagnetic"}, "notes_on_the_results": {"notes": ["The free electrons' plasma energy is 6.64 eV (7.2 along a, 6.7 along b and 5.9 along c). The plasmon is given for light polarised along a, where the crystal conducts best. That polarisation's ε₁ first rises through zero at 10.42 eV, but with an ε₂ of 2.1 that is too damped to count as a plasmon. With such a loss a zero counts only if its width is under a fifth of its energy, and this one's width is 9.88 eV. The lowest zero that is sharp, or has little loss, is the plasmon at 11.44 eV.", "Up to 8 eV, the mean ε₂ of the transitions between bands has local peaks of 32 at 1.4 eV and 4.7 at 6.8 eV. For light polarised along a, the ε₂ of the transitions between bands is already over 1 at 0.3 eV, the lowest energy that is looked at, so no onset is given. A clear window, in which it stays under 1 just above the plasmon, is looked for only where the plasmon lies under 5 eV.", "At 633 nm, depending on the polarisation, it reflects 58% along a, 63% along b and 63% along c, a contrast of 5 points.", "The absorption of a small sphere of it in water has no strong, clear peak between 0.5 and 5 eV, but rises to 95 μm² per μm³ by 5 eV. The sphere's plasmon needs ε₁ near −3.5 and a small ε₂."]}, "run_times": {"this_property": ["r²SCAN single point with independent-particle optics (4 atoms, 4,536 k-points, 2,268-point k-mesh for the optics, 71 bands, k·p interpolation between the k-points, spin-polarised): 74 s on 16 vCPUs (AMD EPYC)."]}}